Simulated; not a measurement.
{"formula": "Fe3O3(PO4)", "space_group": "R3m", "property": "surface energy and band edges", "of": {"face": "(2 1 -3 1)", "terminations": ["O, with O at 0.57 Å, O at 0.77 Å and OP at 1.12 Å beneath it as cut", "O, with FeO at 0.34 Å beneath it as cut"]}, "method": {"name": "r²SCAN+U (U = 2.5 eV on Fe) on a slab", "program": "dft"}, "notes": ["The cut isn't flat, but goes round some atoms.", "The cut breaks 13.4 Fe–O (1.88 to 2.18 Å) bonds per nm², for the two new faces together.", "The slab's two sides differ, so its energy and stress are their means, and any pair of numbers is in the order of the terminations.", "With a U, the d or f electrons at a face may have several states, and no other was sought.", "The slab is bare and stoichiometric. A learned potential (PET-OMat) chose its cut.", "The remaining notes are on the crystal's structure and ground state.", "In our tests on oxides, the gap in r²SCAN with a U missed measured ones by 0.5 eV on average, and was about as often too wide as too narrow.", "r²SCAN+U can choose the wrong magnetic order, or give one to a crystal that really has none."], "caution": "Some of these results are doubtful; see the notes after them.", "structure": {"cell": {"a": 8.03, "c": 6.871}, "sites": [["Fe", "9b", 0.1298, 0.8702, 0], ["P", "3a", 0, 0, 0.5922], ["O", "3a", 0, 0, 0.8223], ["O", "9b", 0.2066, 0.7934, 0.7745], ["O", "9b", 0.2283, 0.7717, 0.1966]], "relaxed_in": "r²SCAN+U (U = 2.5 eV on Fe)", "starting_structure": "a measured one from the Crystallography Open Database", "slab": {"atoms": 176, "thickness_A": 19.6, "surface_cell": {"a": 10.27, "b": 10.34, "gamma": 78.9}}}, "values": {"mean_surface_energy_J_per_m2": null, "ionisation_energy_eV": null, "electron_affinity_eV": null}, "ground_state": {"method": "r²SCAN+U", "program": "dft", "energy_above_hull_meV_per_atom": 6, "magnetic_order": "antiferromagnetic"}, "notes_on_the_results": {"notes": ["As cut, the slab has an electric field inside, from a polar cut or from charge that passes between its sides, and it wasn't relaxed. Another termination of this face needn't have one. Such a field tilts a slab's levels, and makes its energy depend on its thickness. So its figures are unreliable, and none is given as a value."], "on_the_method": {"known_error": "None applies, since it gives no value."}}, "run_times": {"this_property": ["The learned potential PET-OMat, first guess at the structure, which DFT may not use (22 atoms): 8 s on 4 vCPUs (AMD EPYC).", "The learned potential PET-OMat, screening and relaxations of candidate slabs, 6 runs: from 14 s (at most 96 atoms) to 7.2 min (at most 200 atoms, 7 faces) on 16 vCPUs, summing to 22 min.", "r²SCAN+U single point, 16 runs (spin-polarised): from 20 s (44 atoms, 32 k-points) to 14 min (176 atoms, 4 k-points, cell with vacuum) on 16 vCPUs (AMD EPYC), summing to 81 min.", "r²SCAN+U single point, 4 runs (22 atoms, spin-polarised): from 20 s (4×4×4 k-mesh) to 49 s (60 k-points) on 4 vCPUs (AMD EPYC), summing to 2.2 min.", "r²SCAN+U single point, 5 runs (spin-polarised, cell with vacuum): from 6.2 min (110 atoms, 63 k-points) to 39 min (176 atoms, 36 k-points) on 32 vCPUs (AMD EPYC), summing to 2.1 h.", "r²SCAN+U relaxation in a fixed cell, 4 runs (spin-polarised, cell with vacuum): from 97 s (66 atoms, 6 k-points, 6 steps) to 7.7 min (66 atoms, 30 k-points, 5 steps) on 16 vCPUs (AMD EPYC), summing to 17 min.", "r²SCAN+U relaxation in a fixed cell (110 atoms, 30 k-points, spin-polarised, cell with vacuum, 7 steps): 15 min on 32 vCPUs (AMD EPYC).", "HSE06 single point (22 atoms, 32 k-points, spin-polarised): 26 s on 16 vCPUs (AMD EPYC).", "r²SCAN+U single point with band energies (22 atoms, 32 k-points, bands at 1 k-point, spin-polarised): 17 s on 4 vCPUs (AMD EPYC).", "r²SCAN+U single point with band energies (110 atoms, 8 k-points, bands at 17 k-points, spin-polarised, cell with vacuum): 5.7 min on 16 vCPUs (AMD EPYC).", "HSE06 single point, unfinished, 2 runs (66 atoms, spin-polarised, cell with vacuum): 5.0 h (4 k-points) and 7.6 h (12 k-points) on 16 vCPUs (AMD EPYC).", "Together these used 311 vCPU-hours.", "These runs were for 6 cuts of its faces together."]}}